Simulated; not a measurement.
{"formula": "BaCo2Sn2", "space_group": "C2/c", "property": "relaxed structure and formation energy", "method": {"name": "r²SCAN", "program": "dft", "known_error": "On magnetic metals in our tests, it missed measured formation enthalpies by 0.08 eV per atom and volumes by 2% on average. Its competing phases and elements may have used any of our builds. Put on one zero, their energies agreed within 0.13 meV per atom in nine of ten, but about one magnetic run in fifty ended in another state."}, "notes": ["DFT took every step of the relaxation. No distortion of lower symmetry was looked for, except any that an order of spins or orbitals brings, so the crystal may be unstable against one.", "The values with spin–orbit coupling rest on a further run, with no atom moved and the spins started along c. All the others leave it out.", "The hull is built from a list of measured and predicted phases of these elements, in the same method. Most of those were relaxed by a learned potential and then loosely by DFT, which in a few left the potential's cell as it was.", "In our tests the cohesive energies of 22 transition metals missed by 0.4 eV per atom on average, and a compound carries its elements' errors in proportion.", "The states at the Fermi level are averaged over about 0.1 eV.", "Our list of phases has no other structure of this formula, so none was compared.", "r²SCAN puts the magnetic metals Cr, Fe and Co too low in energy beside many of their compounds, so one that has been made can seem unstable, most of all where that element is among its competing phases. In our tests, the formation energies of CoSb, Co₂P, Zr₂Co, HfCo₂, FeGe, FeSi and Cr₃Si lay about 0.1 to 0.2 eV per atom above measured ones, but those of Pt's alloys with Cr or Fe (CrPt₃, FePt, FePt₃ and Fe₃Pt) lay about as far below. r²SCAN puts grey tin, the reference for Sn, about 0.1 eV per atom too far below white tin, the metal (against the real difference in Mehl et al., arXiv:2010.07168). So a metal's formation energy can be about 0.1 eV too high for each Sn atom, as our fit to measured intermetallics also finds, with a wide scatter. That changes its energy above the hull only where elemental Sn is a competing phase.", "r²SCAN can give a metal moments that are too large, or that the real one lacks, and can choose the wrong order."], "caution": "Some of these results are doubtful; see the notes after them.", "structure": {"cell": {"a": 11.275, "b": 6.467, "c": 8.604, "beta": 128.91}, "sites": [["Ba", "4e", 0, 0.1293, 0.25], ["Co", "8f", 0.0985, 0.3863, 0.9757], ["Sn", "8f", 0.191, 0.368, 0.7649]], "relaxed_in": "r²SCAN", "before_relaxation": {"source": "a guess, made by putting other elements into a known structure and scaling its cell", "space_group": "P2_1/c", "cell": {"a": 8.193, "b": 6.957, "c": 8.013, "beta": 91.81}, "sites": [["Ba", "4e", 0.2351, 0.1186, 0.4981], ["Co", "4e", 0.1372, 0.6665, 0.6702], ["Co", "4e", 0.379, 0.6053, 0.3859], ["Sn", "4e", 0.0738, 0.581, 0.3718], ["Sn", "4e", 0.4361, 0.6481, 0.6863]]}}, "values": {"formation_energy_eV_per_atom": -0.137, "energy_above_hull_meV_per_atom": 280, "cohesive_energy_eV_per_atom": 3.74, "band_gap_eV": 0.0, "states_at_fermi_level_per_eV_per_atom": 0.45, "unenhanced_sommerfeld_coefficient_mJ_per_K2_per_mol_of_atoms": 1.07, "density_g_per_cm3": 6.7, "volume_Å3_per_atom": 24.41, "magnetic_order": "antiferromagnetic", "kind_of_order_is_decided_in_this_method": true, "net_moment_μB_per_formula_unit": 0.0, "formation_energy_with_spin_orbit_eV_per_atom": -0.139, "band_gap_with_spin_orbit_eV": 0.0, "states_at_fermi_level_with_spin_orbit_per_eV_per_atom": 0.46, "dimensions_of_bonding": 3, "is_polar": false, "nearest_neighbours_Å": {"Co–Sn": 2.54, "Ba–Co": 3.48}, "neighbours": {"Ba": "8 Co at 3.48 to 3.89 Å and 10 Sn at 3.57 to 3.86 Å", "Co": "4 Sn at 2.54 to 2.60 Å, 2 Co at 2.91 and 3.03 Å and 4 Ba at 3.48 to 3.89 Å [1 more Co at 3.63 Å]", "Sn": "4 Co at 2.54 to 2.60 Å, 5 Ba at 3.57 to 3.86 Å and 3 Sn (2 at 3.57 and 1 at 3.70 Å)"}, "lowest_mixture_of_other_formulas": [{"formula": "BaSn2", "space_group": "P-3m1", "share_of_atoms": 0.6, "formation_energy_eV_per_atom": -0.696, "structure_is_from": "the Materials Project"}, {"formula": "Co", "share_of_atoms": 0.4}], "energy_above_that_mixture_meV_per_atom": 280, "lower_form_from_a_second_start": {"space_group": "C2/c", "cell": {"a": 11.706, "b": 6.413, "c": 7.926, "beta": 128.19}, "sites": [["Ba", "4e", 0, 0.1211, 0.25], ["Co", "8f", 0.0613, 0.4038, 0.9383], ["Sn", "8f", 0.2116, 0.3501, 0.7874]]}}, "notes_on_the_results": {"notes": ["The crystal's relaxation began in space group P2_1/c with 20 atoms in the primitive cell, and ended within 0.03 Å of the higher symmetry of space group C2/c.", "Started from a learned potential's guess instead, DFT relaxes the crystal into another form, with space group C2/c and 23.38 Å³ per atom, which is 8 meV per atom lower, and which the energy above the hull doesn't count. That form is antiferromagnetic, with moments of up to 1.68 μB within atomic spheres.", "Neighbours in that form: Ba has 6 Co (2 at 3.27, 2 at 3.48 and 2 at 3.57 Å) and 8 Sn at 3.54 to 3.80 Å [2 more Sn at 4.10 Å]. Co has 2 Co at 2.38 and 2.50 Å, 4 Sn (1 at 2.54, 2 at 2.69 and 1 at 2.70 Å) and 3 Ba (1 at 3.27, 1 at 3.48 and 1 at 3.57 Å). Sn has 4 Co (1 at 2.54, 2 at 2.69 and 1 at 2.70 Å), 3 Sn (1 at 3.17 and 2 at 3.48 Å) and 4 Ba at 3.54 to 3.80 Å [1 more Ba at 4.10 Å].", "The other values and the later notes are of the crystal, and not of that form.", "The formation energy is relative to bcc Ba, ferromagnetic fcc Co (lower in r²SCAN than its usual form) and grey Sn."]}, "run_times": {"relaxation_and_ground_state": ["The learned potential PET-OMat, first guess at the structure, which DFT may not use (20 atoms): 8 s on 4 vCPUs (AMD EPYC).", "r²SCAN single point, 2 runs (20 atoms, 24 k-points, spin-polarised): 80 to 86 s each on 4 vCPUs (Intel Xeon).", "r²SCAN single point, 83 runs: from 8 s (20 atoms, 72 k-points, light settings) to 2.2 min (20 atoms, 72 k-points, spin-polarised, light settings) on 16 vCPUs, summing to 94 min.", "r²SCAN relaxation, 23 runs: from 15 s (20 atoms, 36 k-points, 2 steps) to 12 min (20 atoms, 90 k-points, spin-polarised, 12 steps) on 16 vCPUs, summing to 71 min.", "r²SCAN relaxation, 2 runs (20 atoms, 36 k-points, spin-polarised, 7 steps): 3.9 to 8.6 min each on 16 vCPUs.", "r²SCAN single point with band energies (10 atoms, 384 k-points, bands at 466 k-points, spin-polarised): 1.7 min on 16 vCPUs (Intel Xeon).", "r²SCAN single point with density of states (10 atoms, 100 k-points, 800-point k-mesh for the density of states, spin-polarised): 44 s on 16 vCPUs (Intel Xeon).", "r²SCAN+SOC single point with density of states (10 atoms, 100 k-points, 800-point k-mesh for the density of states): 3.8 min on 16 vCPUs (Intel Xeon).", "Together these used 49 vCPU-hours."]}}